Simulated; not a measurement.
{"formula": "Ca6AgAl2", "space_group": "Immm", "property": "magnetic ground state among collinear orders", "method": {"name": "r²SCAN", "program": "dft", "known_error": "On metals with no moment on V to Ni or in an f shell in our tests, it told rightly whether a magnet has a net moment or is an antiferromagnet in 4 of 7, gave moments to 7 of 18 that have no magnetic order, and made weak magnets' moments several times too large. Its competing phases and elements may have used any of our builds. Put on one zero, their energies agreed within 0.13 meV per atom in nine of ten, but about one magnetic run in fifty ended in another state."}, "notes": ["The moments are spins alone, and a site's is that within a sphere whose radius is about 0.4 of its atom's shortest bond.", "A label such as Ag2 counts that element's sites, in the structure's order.", "The polarisation is averaged over about 0.1 eV.", "r²SCAN can give a metal moments that are too large, or that the real one lacks, and can choose the wrong order."], "caution": "Some of these results are doubtful; see the notes after them.", "values": {"magnetic_order": "ferromagnetic", "kind_of_order_is_decided_in_this_method": false, "net_moment_μB_per_formula_unit": 0.1, "magnetisation_T": 0.004, "site_moments_μB": {"Ag2": -0.07, "Al1": -0.04}, "spin_polarisation_at_fermi_level_percent": 3, "list_of_orders": [{"order": "parallel spins", "energy_meV_per_magnetic_atom": 0}, {"order": "no moments", "energy_meV_per_magnetic_atom": 68}]}, "structure": {"cell": {"a": 10.121, "b": 10.239, "c": 11.231}, "sites": [["Ca", "8l", 0, 0.2985, 0.3294], ["Ca", "8m", 0.1978, 0, 0.2448], ["Ca", "8n", 0.1792, 0.2683, 0], ["Ag", "2a", 0, 0, 0], ["Ag", "2c", 0.5, 0.5, 0], ["Al", "4e", 0.3604, 0, 0], ["Al", "4j", 0.5, 0, 0.3841]], "relaxed_in": "r²SCAN", "starting_structure": "a calculated one from the Alexandria database"}, "ground_state": {"method": "r²SCAN", "program": "dft", "energy_above_hull_meV_per_atom": 84}, "notes_on_the_results": {"notes": ["A rougher run with slight opposed spins ended close enough in energy to parallel spins that those may not be the lowest, so the kind of order isn't decided.", "By their coarse meshes of k-points, the list's energies can be several meV off.", "This is the lowest state found from seven collinear starts. The list's distances and energies, per magnetic atom, are from rougher runs with fewer k-points, on the structure relaxed from parallel spins. With the two compared states relaxed and with the full k-points, the best other state lies 49 meV per magnetic atom higher. One rougher run, whose opposed spins are slight within the atomic spheres, ended 8.8 meV per magnetic atom above parallel spins, and isn't counted among the other states. So parallel spins may lead by less or not at all. The atoms that count as magnetic here are half of the Ag."]}}